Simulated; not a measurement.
{"formula": "Y7P3", "space_group": "P6_3mc", "property": "electric field gradients and quadrupole couplings", "method": {"name": "r²SCAN+rVV10", "program": "dft", "known_error": "In our tests on 74 crystals, none a known magnet or with a U, 83 quadrupole couplings lay typically 10% from the measured ones, but small ones can be far off, and in four salts with nearly degenerate d orbitals Fe's Mössbauer splittings were mostly 1.6 to 3 times too large."}, "notes": ["The gradients are for atoms at rest. Vzz is the tensor's principal value of largest size. A site's number counts its element's sites in the structure's order.", "The gradients are those of the magnetic state, whose order, uneven filling of the orbitals or slight distortion can give a site a gradient or an asymmetry that the structure's symmetry forbids. Where it makes a site's atoms differ, the largest is given."], "caution": "Some of these results are doubtful; see the notes after them.", "values": {"sites": {"Y1": {"Vzz_1e21_V_per_m2": -0.35, "asymmetry": 0.0}, "Y2": {"Vzz_1e21_V_per_m2": 6.19, "asymmetry": 0.2}, "Y3": {"Vzz_1e21_V_per_m2": -5.72, "asymmetry": 0.09}, "P": {"Vzz_1e21_V_per_m2": -3.06, "asymmetry": 0.06, "Vzz_axis": "at 48° to its shortest bond (to Y)"}}}, "structure": {"cell": {"a": 9.574, "c": 6.34}, "sites": [["Y", "2b", "1/3", "2/3", 0], ["Y", "6c", 0.1215, 0.8785, 0.1531], ["Y", "6c", 0.4613, 0.5387, 0.4497], ["P", "6c", 0.1922, 0.8078, 0.7456]], "relaxed_in": "r²SCAN+rVV10", "starting_structure": "a guess, made by putting other elements into another crystal's structure, and relaxing or resizing it with learned potentials"}, "ground_state": {"method": "r²SCAN+rVV10", "program": "dft", "energy_above_hull_meV_per_atom": 79, "magnetic_order": "ferromagnetic", "kind_of_order_is_decided_in_this_method": false}, "notes_on_the_results": {"notes": ["Among the atoms of P, Vzz lies along 6 different directions.", "By Löwdin's projections, P's p orbital along the axis of Vzz holds 1.38 electrons, and the two across it 1.32 each on average. These counts move charge from anions to cations, so they compare only between sites with like neighbours, and to about 0.03 electron. In our tests an imbalance of under 0.2 electron followed the gradient poorly.", "At Y1, Y2 and Y3, a coarser mesh of k-points may change the gradient by up to a quarter, or by 0.04 × 10²¹ V/m² where it is small.", "The remaining notes are on the crystal's structure and ground state.", "The magnetic order is undecided, since a rougher run with opposed spins, which are slight within the atomic spheres, ended near or below parallel spins and wasn't followed up. DFT often gives a metal weak moments that the real one lacks, so this one's may not be real."]}, "run_times": {"this_property": ["r²SCAN+rVV10 single point with electric field gradients, 2 runs (20 atoms, spin-polarised): 74 s (216 k-points) and 2.2 min (490 k-points) on 16 vCPUs.", "r²SCAN+rVV10 single point (20 atoms, 216 k-points, spin-polarised): 89 s on 16 vCPUs (AMD EPYC).", "Together these used 79 vCPU-minutes."]}}